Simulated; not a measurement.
{"formula": "TiNbMoRh", "space_group": "P4mm", "property": "plasma frequency and Fermi velocity", "method": {"name": "r²SCAN", "program": "The DFT code and BoltzTraP2 26.3.1", "known_error": "In our tests on 28 metals, its plasma frequencies missed the measured ones by 13% in the median and were mostly too high, most of all in the magnets Fe and FeSn, at 1.7 and 2.6 times the measured."}, "notes": ["BoltzTraP2 interpolated the bands from 13950 irreducible k-points. The sums over the Fermi surface are at 300 K, without spin–orbit coupling. The plasma frequency is Drude's, unscreened. All electrons are taken to have one mean free path λ, which isn't calculated. Correlations that make electrons heavier are left out."], "values": {"plasma_frequency_eV": 3.16, "rms_fermi_velocity_1e5_m_per_s": 3.92, "resistivity_times_mean_free_path_1e-16_ohm_m2": 21.0, "lowest_plasma_frequency_eV": 2.36, "highest_plasma_frequency_eV": 3.49, "resistivity_times_mean_free_path_along_best_axis_1e-16_ohm_m2": 17.4, "resistivity_times_mean_free_path_along_worst_axis_1e-16_ohm_m2": 36.5}, "structure": {"cell": {"a": 3.17, "c": 6.278}, "sites": [["Ti", "1a", 0, 0, 0], ["Nb", "1a", 0, 0, 0.4891], ["Mo", "1b", 0.5, 0.5, 0.2445], ["Rh", "1b", 0.5, 0.5, 0.7515]], "relaxed_in": "r²SCAN", "starting_structure": "a calculated one from the Alexandria database"}, "ground_state": {"method": "r²SCAN", "program": "dft", "energy_above_hull_meV_per_atom": 53, "magnetic_order": "none"}, "notes_on_the_results": {"notes": ["The plasma frequency is 3.49 eV in the ab plane and 2.36 along c, with a root mean square of 3.16. On their own k-mesh, these sums have 0.39 states per eV and atom at the Fermi level.", "The resistivity times λ is 17.4 × 10⁻¹⁶ Ω m² in the ab plane and 36.5 along c, with a harmonic mean of 21.0."]}, "run_times": {"this_property": ["r²SCAN single point with band energies, 8 runs (4 atoms, 648 k-points): from 10 s (bands at 320 k-points) to 18 s (bands at 726 k-points) on 4 vCPUs (AMD EPYC), summing to 1.8 min.", "r²SCAN single point with band energies, 10 runs (4 atoms, 648 k-points): from 11 s (bands at 1,903 k-points) to 27 s (bands at 2,325 k-points) on 16 vCPUs (AMD EPYC), summing to 2.7 min.", "BoltzTraP2, band interpolation and Boltzmann transport, 4 runs (4 atoms, 5 bands): from 5 s (126 irreducible k-points) to 31 s (1,903 irreducible k-points) on 4 vCPUs (AMD EPYC), summing to 51 s.", "BoltzTraP2, band interpolation and Boltzmann transport, 2 runs (4 atoms, 5 bands): 2.7 min (5,082 irreducible k-points) and 19 min (13,950 irreducible k-points) on 32 vCPUs (AMD EPYC).", "Together these used 12 vCPU-hours."]}}